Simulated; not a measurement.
{"formula": "V2IrN", "space_group": "R3m", "property": "plasma frequency and Fermi velocity", "method": {"name": "r²SCAN", "program": "The DFT code and BoltzTraP2 26.3.1", "known_error": "In our tests on 28 metals, its plasma frequencies missed the measured ones by 13% in the median and were mostly too high, most of all in the magnets Fe and FeSn, at 1.7 and 2.6 times the measured."}, "notes": ["BoltzTraP2 interpolated the bands from 515 irreducible k-points. The sums over the Fermi surface are at 300 K, without spin–orbit coupling. The plasma frequency is Drude's, unscreened. All electrons are taken to have one mean free path λ, which isn't calculated. Correlations that make electrons heavier are left out."], "structure": {"cell": {"a": 2.815, "c": 19.535}, "sites": [["V", "3a", 0, 0, 0], ["V", "3a", 0, 0, 0.2179], ["Ir", "3a", 0, 0, 0.441], ["N", "3a", 0, 0, 0.6084]], "relaxed_in": "r²SCAN", "starting_structure": "a calculated one from the Alexandria database"}, "values": {"plasma_frequency_eV": 4.65, "rms_fermi_velocity_1e5_m_per_s": 3.62, "resistivity_times_mean_free_path_1e-16_ohm_m2": 8.88, "lowest_plasma_frequency_eV": 3.31, "highest_plasma_frequency_eV": 5.19, "resistivity_times_mean_free_path_along_best_axis_1e-16_ohm_m2": 7.24, "resistivity_times_mean_free_path_along_worst_axis_1e-16_ohm_m2": 16.2}, "ground_state": {"method": "r²SCAN", "program": "dft", "energy_above_hull_meV_per_atom": 55, "magnetic_order": "none"}, "notes_on_the_results": {"notes": ["The plasma frequency is 5.19 eV in the ab plane and 3.31 along c, with a root mean square of 4.65. On their own k-mesh, these sums have 0.70 states per eV and atom at the Fermi level.", "The resistivity times λ is 7.24 × 10⁻¹⁶ Ω m² in the ab plane and 16.2 along c, with a harmonic mean of 8.88."]}, "run_times": {"this_property": ["r²SCAN single point with band energies, 3 runs (4 atoms, 968 k-points): from 12 s (bands at 198 k-points) to 19 s (bands at 515 k-points) on 4 vCPUs (AMD EPYC), summing to 46 s.", "BoltzTraP2, band interpolation and Boltzmann transport, 2 runs (4 atoms): 7 s (5 bands, 198 irreducible k-points) and 7 s (6 bands, 515 irreducible k-points) on 4 vCPUs (AMD EPYC).", "Together these used 4.0 vCPU-minutes."]}}